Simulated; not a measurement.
{"material": "amorphous SiO₂/largely crystalline HfO₂ with an oxide layer of 75% P and 25% Ti", "family": "dipole layers between amorphous silica and largely crystalline hafnia", "design": {"dopant": "P", "codopant": "Ti", "share": 25}, "added_cations_1e14_per_cm2": {"P": 5.44, "Ti": 1.81}, "method": "Learned potentials made this structure. NEP89 quenched the two films, and PET-MAD relaxed them, and then, with every mass set to 25 u, melted the middle of the stack at 5000 K, held it at 3200 K for 4.5 ps, cooled it to 1400 K in 9 ps and then to 100 K, and relaxed it. r²SCAN at 500 eV (PAW, Γ point, dipole correction) then relaxed it for up to 12 steps, towards 0.12 eV/Å. Atoms tagged 0 stayed where the potentials put them, and those tagged 2 moved as one body. The undoped stacks' and crystalline oxides' values were calculated beforehand in the DFT code, with the same PAW files. A threshold shift is the vacuum step of a blank, which is the same stack with a layer of HfO₂, less this stack's. Each film's order is measured by the strongest Bragg peak of its outermost 12 cations, which is 1 in a perfect crystal. With only that many atoms, even a glass has a sizeable peak by chance. They are mostly atoms that are held during the melt, so either film can be less ordered nearer the layer. A cell counts only if a chain of bonds to oxygen joins the silica to the hafnia. By our own rule, a bond is within 1.25 times the sum of two covalent radii, or 3.1 Å for Ag, Cd, Hg, Tl, Pb, Bi and Po. This test wasn't applied to the blank's cells, or to those of the check against measurements. In trials with P alone, no chain of bonds joined the silica to the hafnia in 3 of 16 cells. The shift of such a cell is that of two separate faces with the oxide between them, and not of a bonded gate stack.", "check_against_measurements": "This method missed its check: for six elements, differences between mean shifts were 0.32 V off, where 0.25 was allowed and predicting no change gives 0.44. That supports a large change's direction, and not its size. The other quantities are unchecked. No measured shift was compared for P. Measured with Ti alone, in other stacks: about +0.25 V for 1 nm of its oxide (Maeng et al., Applied Physics Letters 96, 082905, 2010).", "limits": "There is no silicon channel, gate metal or fixed charge, and the layer was put at the interface by hand. The potentials have no explicit long-range electrostatics. PET-MAD's energies favour large dipoles more than r²SCAN's do, so it probably exaggerates differences between layers. The slab's free faces can set its gap. The melt's height is fixed by an assumed volume for each oxide, which the added thickness mostly repeats.", "zero_of_the_shifts": "The blank only adds HfO₂ to HfO₂, which should shift nothing, yet its vacuum step lies 0.26 ± 0.05 V from that of the stack with no layer, for an unknown cause. So the zero of these shifts is unsure by about that much, and those from the blank were mostly more negative than the measured ones.", "threshold_shift_of_all_cells_V": {"mean": -0.419, "standard_error": 0.09, "cells": 112, "mean_from_the_stack_with_no_layer": -0.178}, "r2SCAN": {"vacuum_step_hafnia_less_silica_eV": -1.834, "slab_gap_eV": 3.021, "highest_filled_state_shares": {"O": 0.94, "Si": 0.05, "Hf": 0.01, "Ti": 0.0, "P": 0.0}, "lowest_empty_state_shares": {"O": 0.21, "Si": 0.0, "Hf": 0.04, "Ti": 0.74, "P": 0.01}, "threshold_shift_V": 0.132, "largest_force_left_eV_per_angstrom": 0.089, "dopants": {"P": {"effective_coordination_number": 3.97, "oxygen_bond_angstrom": 1.532, "share_of_its_oxygens_on_Si": 0.17, "share_of_its_oxygens_on_Hf": 0.71}, "Ti": {"effective_coordination_number": 4.25, "oxygen_bond_angstrom": 1.855, "share_of_its_oxygens_on_Si": 0.0, "share_of_its_oxygens_on_Hf": 0.5}}, "strongest_Bragg_peak_of_the_outermost": {"Hf": 1.0, "Si": 0.53}, "fewest_bonds_to_cut_to_part_the_films": 5, "Si_O_Si_bridges": 46, "oxygens_on_one_Si": 5, "O_O_bonds": 0}, "structure_from_the_learned_potentials": {"cell_angstrom": [10.5, 10.5, 30.0], "elements": "O O O O O Si Si Si Si O Si Si O O O O O O O O Si Si O O Si Si O O O O Si O O Si Si O O Si O O Si Si Si Si O Si O O O O O O Si Si O O O Si O O O O O Si O O O O O Si O O Hf O Hf Hf Hf Hf O O O O O O O O O O O Hf O O O O O O O O O O O O O O Hf Hf Hf O O O O O Hf Hf Hf O O O O O Hf Hf Hf Hf Hf Hf O Hf O Hf Hf O O O O O Hf Hf O O Hf O O O O O O O O O Ti O Ti O O P P O O O O P O O P O P P O O O", "tags": "011010011110010011100101011000111100001111111011100001110000000000111001221111211121211221222121121212211212212121211212122122221122111121222112111111111111111111111111111", "positions_angstrom": [[1.5, 6.109, 8.618], [9.616, 2.737, 11.544], [0.667, 0.656, 11.536], [9.453, 1.032, 5.291], [9.775, 7.11, 10.081], [4.208, 8.184, 6.296], [9.647, 2.476, 6.086], [9.658, 6.724, 11.643], [2.688, 7.937, 10.672], [3.814, 9.056, 10.812], [8.156, 4.57, 9.44], [3.072, 6.487, 8.485], [7.533, 4.379, 7.988], [10.467, 5.352, 11.931], [8.498, 3.562, 5.673], [2.8, 2.696, 7.61], [2.068, 1.547, 9.759], [1.539, 3.344, 11.291], [5.998, 7.732, 11.439], [9.347, 2.106, 7.649], [7.524, 4.675, 6.401], [0.068, 3.955, 11.061], [7.769, 8.031, 7.73], [6.004, 5.02, 11.847], [6.704, 9.218, 7.76], [0.402, 7.257, 8.927], [8.169, 6.608, 12.244], [3.265, 4.152, 5.526], [8.193, 6.123, 6.017], [9.105, 8.671, 5.49], [1.996, 1.69, 11.491], [5.21, 2.665, 10.662], [9.145, 0.63, 9.812], [7.934, 1.682, 13.433], [9.963, 10.041, 5.803], [0.976, 9.902, 5.283], [5.645, 8.907, 6.575], [2.952, 1.328, 8.475], [5.85, 0.034, 10.97], [3.545, 1.053, 11.528], [6.825, 6.345, 11.352], [5.432, 8.998, 10.6], [9.675, 1.131, 11.264], [6.353, 3.464, 11.459], [7.433, 5.97, 9.9], [2.338, 2.895, 6.054], [8.281, 3.245, 16.419], [3.494, 6.675, 10.04], [7.536, 3.436, 10.382], [3.351, 7.867, 7.65], [0.69, 3.065, 5.922], [9.98, 10.101, 7.425], [4.397, 5.188, 6.164], [4.742, 1.127, 10.44], [5.874, 8.83, 9.087], [6.846, 2.702, 12.813], [5.934, 4.643, 5.961], [2.359, 10.478, 5.898], [3.961, 5.355, 7.733], [3.424, 9.337, 5.476], [2.252, 0.192, 7.531], [2.692, 1.472, 5.304], [4.458, 0.77, 8.739], [8.807, 7.499, 6.623], [10.143, 7.243, 7.486], [4.354, 6.725, 5.55], [1.422, 8.341, 9.719], [9.782, 4.435, 9.647], [8.615, 0.643, 12.411], [9.003, 0.622, 8.206], [7.481, 0.161, 7.777], [2.2, 7.494, 12.195], [3.962, 4.997, 24.288], [5.112, 3.246, 24.713], [7.73, 1.535, 20.588], [8.184, 4.634, 20.529], [10.107, 6.648, 15.864], [0.44, 1.491, 20.492], [10.361, 3.255, 24.717], [1.358, 3.214, 21.104], [2.086, 1.669, 13.282], [1.868, 6.822, 20.808], [2.669, 3.253, 24.663], [10.294, 8.022, 12.447], [5.432, 4.997, 22.899], [6.746, 3.227, 21.148], [9.262, 0.215, 20.337], [5.431, 8.498, 22.896], [10.358, 10.254, 24.712], [6.612, 3.252, 17.538], [7.916, 10.253, 24.662], [7.958, 8.502, 22.705], [5.432, 1.5, 22.894], [3.885, 2.927, 20.286], [2.667, 10.25, 24.659], [6.728, 10.338, 21.05], [5.389, 6.994, 15.854], [2.711, 1.505, 22.704], [1.928, 0.912, 16.331], [2.709, 8.504, 22.7], [9.286, 2.825, 20.356], [5.109, 10.249, 24.709], [5.106, 6.747, 24.711], [9.924, 8.143, 19.751], [2.616, 0.349, 14.536], [1.297, 10.255, 23.186], [4.694, 1.26, 19.899], [7.96, 5.001, 22.707], [10.357, 6.751, 24.713], [1.512, 9.417, 13.625], [7.915, 6.756, 24.662], [2.731, 2.958, 17.366], [6.55, 3.249, 23.187], [0.505, 6.599, 19.235], [1.3, 3.256, 23.188], [2.816, 9.047, 16.084], [9.848, 5.563, 20.324], [7.961, 1.504, 22.706], [1.321, 10.263, 21.096], [7.919, 3.253, 24.664], [2.854, 4.566, 20.588], [3.959, 8.498, 24.285], [9.21, 8.502, 24.29], [8.275, 8.896, 20.408], [6.546, 6.749, 23.188], [9.213, 5.001, 24.291], [2.665, 6.754, 24.655], [3.965, 1.499, 24.288], [7.467, 4.535, 18.748], [6.755, 8.078, 16.995], [6.548, 10.25, 23.187], [0.181, 8.504, 22.9], [10.448, 5.485, 17.428], [2.602, 5.332, 16.116], [6.792, 6.7, 20.737], [4.639, 7.946, 20.238], [9.213, 1.504, 24.291], [2.777, 8.839, 20.595], [0.183, 1.508, 22.9], [2.71, 4.999, 22.702], [1.295, 6.753, 23.184], [1.922, 4.95, 18.875], [3.976, 10.328, 20.904], [0.181, 5.003, 22.898], [9.116, 2.506, 14.252], [6.495, 1.73, 18.944], [5.125, 4.409, 17.101], [5.771, 6.747, 18.353], [0.972, 7.087, 14.383], [7.364, 8.844, 18.709], [1.534, 4.369, 17.099], [5.8, 1.817, 16.225], [4.332, 5.99, 16.808], [4.636, 0.387, 14.544], [3.216, 7.212, 17.782], [5.896, 0.571, 15.393], [1.146, 8.023, 13.21], [3.665, 0.866, 18.21], [6.156, 9.821, 16.228], [8.447, 7.567, 16.166], [4.662, 5.461, 20.158], [9.41, 3.501, 15.426], [0.286, 3.222, 16.017], [2.17, 9.167, 18.649], [2.309, 8.38, 17.321], [1.223, 1.454, 18.662], [5.449, 6.727, 19.875], [2.386, 1.506, 17.652], [0.859, 7.797, 17.145], [9.38, 4.952, 14.922], [7.144, 0.689, 14.463]]}, "structure_after_r2SCAN": {"cell_angstrom": [10.5, 10.5, 30.0], "elements": "O O O O O Si Si Si Si O Si Si O O O O O O O O Si Si O O Si Si O O O O Si O O Si Si O O Si O O Si Si Si Si O Si O O O O O O Si Si O O O Si O O O O O Si O O O O O Si O O Hf O Hf Hf Hf Hf O O O O O O O O O O O Hf O O O O O O O O O O O O O O Hf Hf Hf O O O O O Hf Hf Hf O O O O O Hf Hf Hf Hf Hf Hf O Hf O Hf Hf O O O O O Hf Hf O O Hf O O O O O O O O O Ti O Ti O O P P O O O O P O O P O P P O O O", "tags": "011010011110010011100101011000111100001111111011100001110000000000111001221111211121211221222121121212211212212121211212122122221122111121222112111111111111111111111111111", "positions_angstrom": [[1.5, 6.109, 8.618], [9.608, 2.749, 11.528], [0.65, 0.662, 11.517], [9.453, 1.032, 5.291], [9.763, 7.106, 10.057], [4.208, 8.184, 6.296], [9.647, 2.476, 6.086], [9.642, 6.723, 11.616], [2.686, 7.947, 10.67], [3.815, 9.061, 10.821], [8.141, 4.579, 9.44], [3.072, 6.487, 8.485], [7.533, 4.379, 7.988], [10.466, 5.361, 11.912], [8.498, 3.562, 5.673], [2.8, 2.696, 7.61], [2.055, 1.545, 9.748], [1.532, 3.355, 11.261], [6.011, 7.762, 11.444], [9.347, 2.106, 7.649], [7.524, 4.675, 6.401], [0.06, 3.963, 11.041], [7.769, 8.031, 7.73], [5.971, 5.046, 11.832], [6.704, 9.218, 7.76], [0.404, 7.26, 8.922], [8.162, 6.6, 12.237], [3.265, 4.152, 5.526], [8.193, 6.123, 6.017], [9.105, 8.671, 5.49], [1.978, 1.702, 11.468], [5.167, 2.698, 10.616], [9.128, 0.624, 9.814], [7.86, 1.714, 13.401], [9.963, 10.041, 5.803], [0.976, 9.902, 5.283], [5.645, 8.907, 6.575], [2.952, 1.328, 8.475], [5.839, 0.061, 10.974], [3.529, 1.07, 11.525], [6.811, 6.362, 11.346], [5.433, 9.024, 10.603], [9.656, 1.142, 11.261], [6.302, 3.492, 11.426], [7.417, 5.981, 9.893], [2.338, 2.895, 6.054], [8.158, 3.368, 16.389], [3.491, 6.681, 10.042], [7.513, 3.451, 10.382], [3.351, 7.867, 7.65], [0.69, 3.065, 5.922], [9.98, 10.101, 7.425], [4.397, 5.188, 6.164], [4.727, 1.145, 10.434], [5.877, 8.843, 9.093], [6.763, 2.709, 12.775], [5.934, 4.643, 5.961], [2.359, 10.478, 5.898], [3.961, 5.355, 7.733], [3.424, 9.337, 5.476], [2.252, 0.192, 7.531], [2.692, 1.472, 5.304], [4.458, 0.77, 8.739], [8.807, 7.499, 6.623], [10.143, 7.243, 7.486], [4.354, 6.725, 5.55], [1.418, 8.343, 9.718], [9.766, 4.44, 9.636], [8.59, 0.675, 12.415], [9.003, 0.622, 8.206], [7.481, 0.161, 7.777], [2.184, 7.506, 12.194], [3.756, 5.142, 24.227], [4.906, 3.392, 24.652], [7.541, 1.681, 20.522], [8.0, 4.768, 20.466], [9.94, 6.766, 15.786], [0.246, 1.628, 20.433], [10.156, 3.401, 24.656], [1.163, 3.354, 21.041], [2.035, 1.716, 13.26], [1.664, 6.961, 20.748], [2.464, 3.399, 24.602], [10.269, 8.045, 12.397], [5.227, 5.143, 22.838], [6.548, 3.365, 21.086], [9.06, 0.35, 20.276], [5.226, 8.644, 22.835], [10.153, 10.4, 24.65], [6.465, 3.385, 17.464], [7.711, 10.399, 24.601], [7.753, 8.648, 22.644], [5.227, 1.646, 22.833], [3.683, 3.058, 20.204], [2.462, 10.396, 24.598], [6.499, 10.506, 20.976], [5.24, 7.116, 15.786], [2.506, 1.651, 22.643], [1.773, 1.042, 16.277], [2.504, 8.65, 22.638], [9.092, 2.964, 20.308], [4.904, 10.395, 24.648], [4.901, 6.893, 24.65], [9.695, 8.246, 19.7], [2.521, 0.404, 14.523], [1.092, 10.401, 23.125], [4.526, 1.395, 19.866], [7.755, 5.147, 22.646], [10.152, 6.897, 24.652], [1.474, 9.451, 13.578], [7.71, 6.901, 24.601], [2.578, 3.085, 17.331], [6.345, 3.395, 23.126], [0.32, 6.742, 19.161], [1.095, 3.401, 23.127], [2.691, 9.175, 16.065], [9.682, 5.656, 20.211], [7.756, 1.65, 22.645], [1.112, 10.402, 21.037], [7.714, 3.398, 24.602], [2.657, 4.7, 20.526], [3.754, 8.644, 24.224], [9.004, 8.648, 24.229], [8.069, 9.04, 20.354], [6.341, 6.895, 23.126], [9.008, 5.147, 24.23], [2.46, 6.9, 24.594], [3.76, 1.645, 24.226], [7.276, 4.677, 18.694], [6.594, 8.195, 16.942], [6.343, 10.396, 23.126], [-0.024, 8.65, 22.839], [10.287, 5.63, 17.346], [2.462, 5.442, 16.043], [6.592, 6.851, 20.678], [4.434, 8.078, 20.162], [9.008, 1.65, 24.23], [2.589, 8.98, 20.548], [-0.022, 1.654, 22.839], [2.505, 5.145, 22.641], [1.09, 6.899, 23.122], [1.749, 5.087, 18.807], [3.762, 10.476, 20.856], [-0.024, 5.149, 22.837], [8.997, 2.588, 14.229], [6.309, 1.887, 18.87], [4.966, 4.531, 17.026], [5.59, 6.87, 18.293], [0.891, 7.137, 14.358], [7.168, 8.964, 18.664], [1.388, 4.501, 17.031], [5.69, 1.954, 16.124], [4.178, 6.114, 16.738], [4.535, 0.467, 14.494], [3.033, 7.316, 17.728], [5.791, 0.675, 15.342], [1.11, 8.052, 13.175], [3.486, 0.983, 18.178], [6.013, 9.956, 16.229], [8.296, 7.696, 16.134], [4.47, 5.602, 20.11], [9.27, 3.616, 15.373], [0.154, 3.362, 15.961], [1.98, 9.276, 18.6], [2.139, 8.491, 17.275], [1.048, 1.589, 18.609], [5.254, 6.863, 19.808], [2.218, 1.635, 17.604], [0.687, 7.946, 17.056], [9.214, 5.062, 14.857], [7.057, 0.729, 14.434]]}, "notes_on_the_results": {"note": "This is one small cell. Its step scatters from cell to cell by 0.6 to 1.2 V, depending on the layer, so only the mean of many is a prediction. A state's shares are as the DFT code divides it among the atoms, and another division would give other shares. In 32 of the 112 cells in the mean, cutting 3 bonds or fewer would part the two films. The other 80 have a mean shift of −0.44 ± 0.11 V."}, "run_times": ["melt and quench of 2 cells with the learned potential PET-MAD, 64 runs (171 atoms): 2,286 to 6,537 s each on 4 vCPUs (AMD EPYC, Intel Xeon).", "r²SCAN relaxation, 127 runs (171 atoms): 95 to 1,172 s each on 16 vCPUs (AMD EPYC, Intel Xeon).", "HSE06 single point, 3 runs (171 atoms): 509 to 821 s each on 16 vCPUs (AMD EPYC, Intel Xeon)."]}